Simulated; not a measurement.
{"formula": "ScHf5N3", "space_group": "C2/m", "property": "relaxed structure and formation energy", "method": {"name": "r²SCAN", "program": "dft", "known_error": "On compounds other than oxides and halides in our tests, it missed measured formation enthalpies by 0.06 eV per atom and volumes by 1.6% on average. Its competing phases and elements may have used any of our builds. Put on one zero, their energies agreed within 0.13 meV per atom in nine of ten, but about one magnetic run in fifty ended in another state."}, "notes": ["A learned potential took the relaxation's first steps, and DFT finished it. No distortion of lower symmetry was looked for, except any that an order of spins or orbitals brings, so the crystal may be unstable against one.", "The values with spin–orbit coupling rest on a further run, with no atom moved. All the others leave it out.", "The hull is built from a list of measured and predicted phases of these elements, in the same method. Most of those were relaxed by a learned potential and then loosely by DFT, which in a few left the potential's cell as it was.", "In our tests the cohesive energies of 22 transition metals missed by 0.4 eV per atom on average, and a compound carries its elements' errors in proportion.", "The states at the Fermi level are averaged over about 0.1 eV.", "A label such as Hf1 counts that element's sites, in the structure's order.", "The formation energy is relative to hcp Sc (ferromagnetic in r²SCAN, unlike the real metal; the moments lower that metal by about 40 meV per Sc atom), hcp Hf and N₂ molecules.", "Our list of phases has no other structure of this formula, so none was compared."], "structure": {"cell": {"a": 9.977, "b": 7.504, "c": 8.219, "beta": 115.92}, "sites": [["Sc", "4i", 0.1009, 0, 0.3038], ["Hf", "4g", 0, 0.2947, 0], ["Hf", "4i", 0.2381, 0, 0.0332], ["Hf", "4i", 0.4328, 0, 0.6371], ["Hf", "8j", 0.1644, 0.2042, 0.6638], ["N", "2a", 0, 0, 0], ["N", "2c", 0, 0, 0.5], ["N", "4i", 0.3328, 0, 0.8314], ["N", "4i", 0.3334, 0, 0.3338]], "relaxed_in": "r²SCAN", "before_relaxation": {"source": "a calculated one from the Alexandria database", "space_group": "C2/m", "cell": {"a": 10.009, "b": 7.536, "c": 8.248, "beta": 115.99}, "sites": [["Sc", "4i", 0.1007, 0, 0.3036], ["Hf", "4g", 0, 0.2947, 0], ["Hf", "4i", 0.2378, 0, 0.0334], ["Hf", "4i", 0.4324, 0, 0.6365], ["Hf", "8j", 0.1646, 0.2041, 0.6641], ["N", "2a", 0, 0, 0], ["N", "2c", 0, 0, 0.5], ["N", "4i", 0.3325, 0, 0.8319], ["N", "4i", 0.3339, 0, 0.3341]]}}, "values": {"formation_energy_eV_per_atom": -1.347, "energy_above_hull_meV_per_atom": 75, "cohesive_energy_eV_per_atom": 6.93, "band_gap_eV": 0.0, "states_at_fermi_level_per_eV_per_atom": 0.37, "unenhanced_sommerfeld_coefficient_mJ_per_K2_per_mol_of_atoms": 0.87, "density_g_per_cm3": 11.76, "volume_Å3_per_atom": 15.37, "magnetic_order": "none", "formation_energy_with_spin_orbit_eV_per_atom": -1.347, "band_gap_with_spin_orbit_eV": 0.0, "states_at_fermi_level_with_spin_orbit_per_eV_per_atom": 0.37, "dimensions_of_bonding": 3, "is_polar": false, "nearest_neighbours_Å": {"Hf–N": 2.21, "Sc–N": 2.22}, "neighbours": {"Sc": "3 N (1 at 2.22, 1 at 2.24 and 1 at 2.25 Å) and 11 Hf at 3.08 to 3.30 Å", "Hf1 and Hf2": "3 N at 2.21 to 2.27 Å, 9 Hf at 3.08 to 3.28 Å and 2 Sc at 3.08 to 3.30 Å", "Hf3": "3 N (1 at 2.22 and 2 at 2.24 Å), 10 Hf at 3.09 to 3.22 Å and 1 Sc at 3.25 Å", "Hf4": "3 N (2 at 2.22 and 1 at 2.25 Å), 8 Hf at 3.06 to 3.28 Å and 3 Sc (1 at 3.14, 1 at 3.15 and 1 at 3.17 Å)", "N1 and N2": "4 Hf at 2.21 to 2.27 Å and 2 Sc at 2.24 to 2.25 Å [NHf₄Sc₂ octahedron, angles 86 to 94°]", "N3": "6 Hf (1 at 2.22, 1 at 2.24 and 4 at 2.25 Å) [NHf₆ octahedron, angles 86 to 94°]", "N4": "5 Hf (2 at 2.22, 1 at 2.23 and 2 at 2.24 Å) and 1 Sc at 2.22 Å [NHf₅Sc octahedron, angles 87 to 93°]"}, "lowest_mixture_of_other_formulas": [{"formula": "Hf3N", "space_group": "P6_322", "share_of_atoms": 0.667, "formation_energy_eV_per_atom": -1.051, "structure_is_from": "Alexandria"}, {"formula": "Sc5Hf3N8", "space_group": "R-3m", "share_of_atoms": 0.222, "formation_energy_eV_per_atom": -2.153, "structure_is_from": "Alexandria"}, {"formula": "Sc3HfN4", "space_group": "Cmmm", "share_of_atoms": 0.111, "formation_energy_eV_per_atom": -2.183, "structure_is_from": "Alexandria"}], "energy_above_that_mixture_meV_per_atom": 75}, "notes_on_the_results": {"notes": ["Through its 3 N, Sc shares an edge with 1 Hf, and corners with 2 Sc (Sc–N–Sc 180°) and 11 Hf. Through their 3 N, Hf1 and Hf3 each share an edge with 1 Hf, and corners with 2 Sc and 11 Hf (Hf–N–Hf 89 to 180°). Through its 3 N, Hf2 shares an edge with 1 Sc, and corners with 1 Sc and 12 Hf (Hf–N–Hf 89 to 180°). Through its 3 N, Hf4 shares an edge with 1 Hf, and corners with 3 Sc and 10 Hf (Hf–N–Hf 90 to 180°).", "No lower state came from starting with parallel spins."]}, "run_times": {"relaxation_and_ground_state": ["The learned potential PET-MAD, first guess at the structure, which DFT may not use (18 atoms): 10 s on 4 vCPUs (AMD EPYC).", "r²SCAN single point, 2 runs (18 atoms, spin-polarised): 8 s (36 k-points) and 14 s (147 k-points, light settings) on 16 vCPUs (AMD EPYC).", "r²SCAN single point, 3 runs (18 atoms): from 18 s (147 k-points, light settings) to 2.0 min (147 k-points, spin-polarised, light settings) on 4 vCPUs, summing to 3.4 min.", "r²SCAN relaxation (18 atoms, 144 k-points, 5 steps): 4 s on one H100 GPU.", "r²SCAN relaxation (18 atoms, 320 k-points, 4 steps): 40 s on 16 vCPUs (AMD EPYC).", "r²SCAN single point with band energies (18 atoms, 192 k-points, bands at 268 k-points): 3.5 min on 4 vCPUs (Intel Xeon Platinum 8488C).", "r²SCAN single point with density of states (18 atoms, 75 k-points, 600-point k-mesh for the density of states): 88 s on 4 vCPUs (AMD EPYC).", "r²SCAN+SOC single point with density of states (18 atoms, 75 k-points, 600-point k-mesh for the density of states): 2.0 min on 16 vCPUs (AMD EPYC).", "Together these used 82 vCPU-minutes and 4 s of an H100."]}}